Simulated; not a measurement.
{"formula": "BaBr2", "space_group": "Pnma", "property": "the gap in a hybrid that is tuned to an exact condition in this crystal", "method": {"name": "an optimally tuned hybrid, starting from the crystal as relaxed in r²SCAN+rVV10", "program": "Our DFT code; Quantum ESPRESSO 7.5 and the patched development version 8.0dev_s227 for the tuning; Wannier90 4.0.3", "run_in": "an optimally tuned hybrid with spin–orbit coupling", "in_general": "It is a PBE-based variant of Wing et al.'s hybrid (arXiv:2012.03278). Exact exchange has a share 1/ε∞ at long range. At short range it is tuned until removing an electron from a valence Wannier function costs its level's depth. Elements beyond Ni bring spin–orbit coupling. On 16 simple solids' measured cells, ours missed measured gaps by 0.13 eV on average, 0.4 at worst, allowing for omitted zero-point motion. Quantum ESPRESSO gives the energies, Wannier90 the function, pydefect the images' term and our DFT code the bands. Our own scripts find the share and the function's level and spread, and take spin–orbit coupling and off-mesh edges from a simpler hybrid.", "caveats": ["With r²SCAN's permittivity in place of a hybrid's, this version's gaps lay 0.1 eV under the published method's on average in 16 solids, and 0.3 eV under at most."]}, "notes": ["The crystal as relaxed in r²SCAN+rVV10 was calculated, with no atom moved, in a hybrid based on PBE whose share of exact exchange changes smoothly with the distance between electrons, from one value to another, and is half-way at 1.3 Å. That distance, set by a range parameter of 0.2 per bohr, is held fixed. Quantum ESPRESSO and Wannier90 tuned the share, and our DFT code gave the bands.", "The share at short range was tuned on a Wannier function of the topmost isolated valence bands (6 per formula unit), the one whose mean level was highest in a first trial. Its centre is at Br, and its spread is 1.97 Å².", "This is the gap of a rigid lattice. Zero-point motion narrows MgO's by 0.5 eV and LiF's by 1.2 (Miglio et al., arXiv:2011.12765; Engel et al., arXiv:2205.04265)."], "structure": {"cell": {"a": 8.232, "b": 4.932, "c": 9.921}, "sites": [["Ba", "4c", 0.2487, 0.25, 0.1199], ["Br", "4c", 0.0292, 0.25, 0.8294], ["Br", "4c", 0.1438, 0.25, 0.4312]], "relaxed_in": "r²SCAN+rVV10", "starting_structure": "a measured one from the Crystallography Open Database"}, "values": {"band_gap_by_the_optimally_tuned_hybrid_in_eV": 6.69, "excess_of_the_least_direct_gap_over_the_band_gap_by_the_optimally_tuned_hybrid_in_eV": 0, "tuned_share_of_exact_exchange_at_short_range_in_%": 46.7, "spread_of_the_Wannier_function_that_it's_tuned_on_in_Å²": 1.97}, "notes_on_the_results": {"notes": ["At long range the share is 28.7%, the inverse of the electronic permittivity, which by perturbation theory in r²SCAN is 3.49, the mean of the principal values 3.46, 3.49 and 3.51.", "In exact theory, taking an electron out of the highest filled level costs just that level's depth. A solid's bands are too spread out to show whether a hybrid obeys this, so it is asked of the function. In a cell of 24 atoms, with 0.64 eV added for the hole's periodic images, taking the electron out cost 0.36 eV more than the depth at a share of 31%, and 0.02 eV more than the depth at a share of 46%. A straight line through those gives the tuned share, 46.7%. An error of a tenth in the images' term would move that by 2.8 points.", "Band gap in the tuned hybrid, with spin–orbit coupling: 6.69 eV, direct, at Γ. Without the coupling the band gap is 6.88 eV. The change that the coupling makes was found on a coarser k-mesh."]}, "run_times": {"this_calculation": ["Our DFT code, r²SCAN DFPT permittivity and Born charges with their ground state (12 atoms, 24 k-points, 96-point k-mesh for the field's response in a reduced basis): 1.8 min on 16 vCPUs (Intel Xeon).", "pydefect, image-charge correction: 2 s on 4 vCPUs (AMD EPYC).", "Our DFT code, PBE-based global hybrid single point with band energies, 2 runs (12 atoms, bands at 5 k-points): 49 s (8 k-points) and 74 s (16 k-points) on 16 vCPUs (AMD EPYC).", "Our DFT code, range-separated hybrid single point, 2 runs (12 atoms): 38 s (8 k-points) and 67 s (16 k-points) on 16 vCPUs (Intel Xeon).", "Our DFT code, r²SCAN+SOC single point with band energies (12 atoms, 16 k-points, with a search for the band edges over many further k-points): 3.6 min on 16 vCPUs (AMD EPYC).", "Our DFT code, PBE-based global hybrid+SOC single point (12 atoms, 8 k-points): 1.9 min on 16 vCPUs (AMD EPYC)."]}}